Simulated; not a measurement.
{"series": "the reactions of one N vacancy (at N193, a vacancy of N) in a stack of Al₀.₂₅Ga₀.₇₅N on GaN(0001), by the reagent", "what_changes": "the reagent", "about": "These values are gathered from the members' own records, and the series may have further members that aren't given here. A pair of members is compared in the methods that have both. The methods disagree on it if two put it in opposite orders, each by more than any stated margin, and it's otherwise too close to tell if one is within that margin. Signs are counted likewise. A percentage is null where the mean size is within the margin. Agreement between methods doesn't show that they're right.", "quantities": [{"quantity": "the barrier from the start, in eV", "methods_and_checks": ["Plane-wave PAW DFT, with waves that fade out about a cutoff of 510 eV and end at 561, the one k-point (¼, ¼, ¼) and 0.01 eV of Gaussian smearing. A learned potential proposed each route, and r²SCAN and HSE06 each relaxed its ends and its elastic band, unless a member's note says otherwise. The other hybrids are single points on HSE06's path, and the other functionals on r²SCAN's. Each member has its own lowest route, so the partner atoms can differ, as well as what the series changes. A route has a start and an end. Each is this route's own local minimum, with the reactants or the products side by side, and their lowest form can lie well under it. Against 10 measured activation energies of H₂'s reaction with dangling bonds and of the H's loss, with zero-point terms, HSE06 was 0.35 eV off on average (16% of their size). That missed our marks, but beat predicting no change between like cases. The others' mean misses were: HISS 0.36 eV (17%), r²SCAN 0.39 eV (18%). At the Si and Ge of a channel, its barriers counted from H₂ in the gas were on average 0.33 eV too low (21%), and its energies to free an H atom 0.48 eV too high (18%). Some of the measured barriers count from H₂ dissolved in the oxide, which could move that first error by 0.1 eV (6%) either way. Those are all in Si, SiGe, SiC or SiO₂, and no other material's, passivant's or step's energy was checked."], "members": [{"member": "H that leaves", "note": "The step is H in the N vacancy → the vacancy + H on a nearby anion, in a cell of charge +2.", "HSE06": 2.25, "HISS": 2.53, "r²SCAN": 2.17}, {"member": "H₂", "note": "The step is the N vacancy + H₂ → 2 H on its cations, in a cell of charge +1. In HSE06 and r²SCAN the start's H₂ is stretched, so it is bound to the site and not free.", "HSE06": 0.18, "HISS": 0.19, "r²SCAN": 0.14}], "agreement": {"margin": 0.05, "all methods": {"on_each_member's_sign": {"agree": 2, "disagree": 0}, "on_each_pair's_order": {"agree": 1, "disagree": 0}}, "HISS against HSE06": {"on_each_member's_sign": {"agree": 2, "disagree": 0}, "on_each_pair's_order": {"agree": 1, "disagree": 0}, "mean_difference": 0.145, "mean_absolute_difference_as_percent_of_the_mean_size": 11.9, "mean_absolute_difference_in_changes_between_members_as_percent_of_their_mean_size": 13.0}, "r²SCAN against HSE06": {"on_each_member's_sign": {"agree": 2, "disagree": 0}, "on_each_pair's_order": {"agree": 1, "disagree": 0}, "mean_difference": -0.06, "mean_absolute_difference_as_percent_of_the_mean_size": 4.9, "mean_absolute_difference_in_changes_between_members_as_percent_of_their_mean_size": 1.9}}}, {"quantity": "the reverse barrier, in eV", "methods_and_checks": ["Plane-wave PAW DFT, with waves that fade out about a cutoff of 510 eV and end at 561, the one k-point (¼, ¼, ¼) and 0.01 eV of Gaussian smearing. A learned potential proposed each route, and r²SCAN and HSE06 each relaxed its ends and its elastic band, unless a member's note says otherwise. The other hybrids are single points on HSE06's path, and the other functionals on r²SCAN's. Each member has its own lowest route, so the partner atoms can differ, as well as what the series changes. A route has a start and an end. Each is this route's own local minimum, with the reactants or the products side by side, and their lowest form can lie well under it. Against 10 measured activation energies of H₂'s reaction with dangling bonds and of the H's loss, with zero-point terms, HSE06 was 0.35 eV off on average (16% of their size). That missed our marks, but beat predicting no change between like cases. The others' mean misses were: HISS 0.36 eV (17%), r²SCAN 0.39 eV (18%). At the Si and Ge of a channel, its barriers counted from H₂ in the gas were on average 0.33 eV too low (21%), and its energies to free an H atom 0.48 eV too high (18%). Some of the measured barriers count from H₂ dissolved in the oxide, which could move that first error by 0.1 eV (6%) either way. Those are all in Si, SiGe, SiC or SiO₂, and no other material's, passivant's or step's energy was checked."], "members": [{"member": "H that leaves", "note": "The step is H in the N vacancy → the vacancy + H on a nearby anion, in a cell of charge +2.", "HSE06": 0.87, "HISS": 1.0, "r²SCAN": 0.73}, {"member": "H₂", "note": "The step is the N vacancy + H₂ → 2 H on its cations, in a cell of charge +1. In HSE06 and r²SCAN the start's H₂ is stretched, so it is bound to the site and not free.", "HSE06": 1.83, "HISS": 2.06, "r²SCAN": 1.84}], "agreement": {"margin": 0.05, "all methods": {"on_each_member's_sign": {"agree": 2, "disagree": 0}, "on_each_pair's_order": {"agree": 1, "disagree": 0}}, "HISS against HSE06": {"on_each_member's_sign": {"agree": 2, "disagree": 0}, "on_each_pair's_order": {"agree": 1, "disagree": 0}, "mean_difference": 0.18, "mean_absolute_difference_as_percent_of_the_mean_size": 13.3, "mean_absolute_difference_in_changes_between_members_as_percent_of_their_mean_size": 10.4}, "r²SCAN against HSE06": {"on_each_member's_sign": {"agree": 2, "disagree": 0}, "on_each_pair's_order": {"agree": 1, "disagree": 0}, "mean_difference": -0.065, "mean_absolute_difference_as_percent_of_the_mean_size": 5.6, "mean_absolute_difference_in_changes_between_members_as_percent_of_their_mean_size": 15.6}}}, {"quantity": "the reaction energy, in eV", "methods_and_checks": ["Plane-wave PAW DFT, with waves that fade out about a cutoff of 510 eV and end at 561, the one k-point (¼, ¼, ¼) and 0.01 eV of Gaussian smearing. A learned potential proposed each route, and r²SCAN and HSE06 each relaxed its ends and its elastic band, unless a member's note says otherwise. The other hybrids are single points on HSE06's path, and the other functionals on r²SCAN's. Each member has its own lowest route, so the partner atoms can differ, as well as what the series changes. A route has a start and an end. Each is this route's own local minimum, with the reactants or the products side by side, and their lowest form can lie well under it. Against 10 measured activation energies of H₂'s reaction with dangling bonds and of the H's loss, with zero-point terms, HSE06 was 0.35 eV off on average (16% of their size). That missed our marks, but beat predicting no change between like cases. The others' mean misses were: HISS 0.36 eV (17%), r²SCAN 0.39 eV (18%). At the Si and Ge of a channel, its barriers counted from H₂ in the gas were on average 0.33 eV too low (21%), and its energies to free an H atom 0.48 eV too high (18%). Some of the measured barriers count from H₂ dissolved in the oxide, which could move that first error by 0.1 eV (6%) either way. Those are all in Si, SiGe, SiC or SiO₂, and no other material's, passivant's or step's energy was checked."], "members": [{"member": "H that leaves", "note": "The step is H in the N vacancy → the vacancy + H on a nearby anion, in a cell of charge +2.", "HSE06": 1.38, "HISS": 1.53, "r²SCAN": 1.44}, {"member": "H₂", "note": "The step is the N vacancy + H₂ → 2 H on its cations, in a cell of charge +1. In HSE06 and r²SCAN the start's H₂ is stretched, so it is bound to the site and not free.", "HSE06": -1.65, "HISS": -1.87, "r²SCAN": -1.7}], "agreement": {"margin": 0.05, "all methods": {"on_each_member's_sign": {"agree": 2, "disagree": 0}, "on_each_pair's_order": {"agree": 1, "disagree": 0}}, "HISS against HSE06": {"on_each_member's_sign": {"agree": 2, "disagree": 0}, "on_each_pair's_order": {"agree": 1, "disagree": 0}, "mean_difference": -0.035, "mean_absolute_difference_as_percent_of_the_mean_size": 12.2, "mean_absolute_difference_in_changes_between_members_as_percent_of_their_mean_size": 12.2}, "r²SCAN against HSE06": {"on_each_member's_sign": {"agree": 2, "disagree": 0}, "on_each_pair's_order": {"agree": 1, "disagree": 0}, "mean_difference": 0.005, "mean_absolute_difference_as_percent_of_the_mean_size": 3.6, "mean_absolute_difference_in_changes_between_members_as_percent_of_their_mean_size": 3.6}}}]}